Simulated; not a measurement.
{"material": "6 layers of MoS₂, stacked as AbA BcB AbA CaC BcB CaC", "series": ["6 layers of MoS₂: the stacking changes"], "method": "Plane-wave PAW DFT in VASP, with static nuclei and a dipole correction, for a free-standing stack. It's relaxed in r²SCAN+rVV10 at 380 eV and 12×12 k-points, and again in each of rev-vdW-DF2, optB86b-vdW and LDA, on that method's own lattice. The lattice is the lone layer's. HSE06-D3(BJ) gives single points on the r²SCAN+rVV10 structures, at 350 eV and 6×6 k-points. Levels are generalised Kohn–Sham ones, on the mesh and the lines of symmetry, or for HSE06 on its mesh and at the main method's edges and valleys. Spin–orbit coupling is left out unless it's named, and starts with spin were tried in r²SCAN+rVV10. Each layer's type of structure is assumed, and it may never have been made in that form. The stacking is chosen, and keeps its threefold symmetry. It needn't be the lowest. The FFT grids are set by hand, so that compared runs share them, and VASP warns wherever one is under its accurate size.", "definitions": "A stacking's letters are its planes' sites from the bottom, with capitals for the anions and a space between layers. Two layers are parallel if the sites run the same way from the first plane of each to its second. The binding energy is against the layers alone on the same lattice, per area of one interface, and a spacing is between the facing planes of atoms. The potential's step is the electrostatic potential in the vacuum above less that below, and so is positive where the dipole points up. An electron's vacuum level is that much higher below than above. The polarisation is the dipole per area, which is ε₀ times the step. The moved electrons are those that cross the middle of a gap as the layers are put together.", "known_errors": ["Against measurements, r²SCAN+rVV10's mean absolute error, as a share of their mean, is 16% for the steps of BN's and four dichalcogenides' parallel stacks of 2 to 6 layers (chiefly Wang et al., arXiv:2108.07659, and Cao et al., arXiv:2407.20303; 14 values, mostly too low; 18% in changes between like cases, with 13 of 16 the right way; mark met); 0.3% for hexagonal layers' lattice constants, against their bulk crystals' (11 values, mostly too high; 2.2% in changes between like cases, with 53 of 53 the right way; mark met); 1.6% for the distances between layers' middles, against their bulk crystals' (13 values, mostly too high; 3.4% in changes between like cases, with 67 of 67 the right way; mark met). The marks are our own, and were set beforehand.", "r²SCAN+rVV10's steps are 10% off measured ones in bilayers and 20% in thicker stacks, for BN and dichalcogenides. It puts MoS₂'s above those of WS₂, MoSe₂ and WSe₂, where the one study of all four puts it lowest.", "The LDA has no long-range dispersion. Its binding energies in an early sample of bilayers differ from r²SCAN+rVV10's by 34% (144 cases, mostly below, and 50% at worst).", "Band edges and gaps weren't checked against measurements. These methods' gaps, HSE06's included, are usually under a free layer's quasiparticle gap."], "layers": [{"layer": "MoS₂", "structure": "trigonal prismatic (H)", "r²SCAN+rVV10": {"own_lattice_constant_A": 3.171, "strain_percent": 0.0, "size_of_its_own_step_V": 0.0}}], "each_layer_against_the_one_below": ["parallel", "parallel", "parallel", "parallel", "parallel"], "lattice_constant_A": {"r²SCAN+rVV10": 3.171, "rev-vdW-DF2": 3.163, "optB86b-vdW": 3.161, "LDA": 3.12}, "binding_energy_meV_per_A2": {"r²SCAN+rVV10": 22.18, "LDA": 12.56}, "spacings_from_the_bottom_A": {"r²SCAN+rVV10": [3.103, 3.094, 3.092, 3.094, 3.104], "rev-vdW-DF2": [3.016, 3.015, 3.015, 3.016, 3.017], "optB86b-vdW": [3.037, 3.036, 3.035, 3.036, 3.038], "LDA": [2.889, 2.894, 2.895, 2.896, 2.892]}, "potential's_step_mV": {"r²SCAN+rVV10": 58.6, "rev-vdW-DF2": 63.5, "optB86b-vdW": 59.8, "LDA": 81.0, "HSE06-D3(BJ)": 54.1}, "methods_agree_on_its_sign": "yes", "polarisation_pC_per_m": {"r²SCAN+rVV10": 0.519, "rev-vdW-DF2": 0.562, "optB86b-vdW": 0.529, "LDA": 0.717, "HSE06-D3(BJ)": 0.479}, "rise_of_the_mean_potential_at_the_atoms_from_each_layer_to_the_next_mV": {"r²SCAN+rVV10": [-45.5, 55.3, 56.5, 55.1, -61.5], "rev-vdW-DF2": [-51.4, 61.8, 63.4, 62.1, -70.5], "rev-vdW-DF2 with spin–orbit coupling": [-51.3, 61.6, 63.3, 62.0, -70.4], "optB86b-vdW": [-48.6, 57.9, 59.5, 58.1, -65.4], "LDA": [-66.3, 80.6, 83.0, 81.5, -95.1], "HSE06": [-42.2, 50.8, 51.8, 50.6, -56.0]}, "electrons_moved_up_across_each_gap_1e12_per_cm2": {"r²SCAN+rVV10": [1.68, -1.78, -1.77, -1.78, 1.8]}, "gap_eV": {"r²SCAN+rVV10": 1.006, "rev-vdW-DF2": 0.865, "rev-vdW-DF2 with spin–orbit coupling": 0.836, "optB86b-vdW": 0.906, "LDA": 0.7, "HSE06": 1.423}, "valence_and_conduction_edges_against_the_vacuum_above_eV": {"r²SCAN+rVV10": [-5.448, -4.442], "rev-vdW-DF2": [-5.447, -4.582], "rev-vdW-DF2 with spin–orbit coupling": [-5.444, -4.608], "optB86b-vdW": [-5.427, -4.522], "LDA": [-5.31, -4.61], "HSE06": [-5.692, -4.268]}, "their_places": {"r²SCAN+rVV10": ["Γ, with 9%, 39%, 35%, 14%, 3% and 0% on the layers from the bottom", "K, with 0%, 0%, 0%, 0%, 100% and 0% on the layers from the bottom"], "rev-vdW-DF2 with spin–orbit coupling": ["Γ, with 10%, 42%, 34%, 11%, 2% and 0% on the layers from the bottom", "0.56 of the way from Γ to K, with 1%, 3%, 11%, 29%, 42% and 14% on the layers from the bottom"], "HSE06": ["Γ, with 9%, 37%, 35%, 15%, 4% and 0% on the layers from the bottom", "K, with 0%, 0%, 0%, 0%, 100% and 0% on the layers from the bottom"]}, "r²SCAN+rVV10_structure": {"cell_A": [[2.7463, -1.5856, 0.0], [2.7463, 1.5856, 0.0], [0.0, 0.0, 49.0]], "fractional_positions": {"S": "0.0000 0.0000 0.1511; 0.0000 0.0000 0.2148; 0.3333 0.3333 0.2781; 0.3333 0.3333 0.3417; 0.0000 0.0000 0.4048; 0.0000 0.0000 0.4685; 0.6667 0.6667 0.5315; 0.6667 0.6667 0.5952; 0.3333 0.3333 0.6583; 0.3333 0.3333 0.7219; 0.6667 0.6667 0.7853; 0.6667 0.6667 0.8489", "Mo": "0.3333 0.3333 0.1829; 0.6667 0.6667 0.3099; 0.3333 0.3333 0.4367; 0.0000 0.0000 0.5634; 0.6667 0.6667 0.6901; 0.0000 0.0000 0.8171"}}, "run_times": ["r²SCAN+rVV10 relaxation in VASP, 3 runs (3 atoms): 91 to 181 s each on 8 vCPUs (AMD EPYC).", "r²SCAN+rVV10 relaxation in VASP (18 atoms): 907 s on 16 vCPUs (AMD EPYC).", "r²SCAN+rVV10 single point and bands in VASP (18 atoms): 469 s on 32 vCPUs (AMD EPYC).", "rev-vdW-DF2 relaxation in VASP, 2 runs (3 atoms): 71 to 110 s each on 8 vCPUs (AMD EPYC).", "rev-vdW-DF2 relaxation in VASP (18 atoms): 466 s on 16 vCPUs (AMD EPYC).", "rev-vdW-DF2 single point and bands in VASP (18 atoms): 241 s on 32 vCPUs (AMD EPYC).", "rev-vdW-DF2 single point and bands with spin–orbit coupling in VASP (18 atoms): 1,208 s on 32 vCPUs (Intel Xeon).", "optB86b-vdW relaxation in VASP, 2 runs (3 atoms): 59 to 67 s each on 8 vCPUs (AMD EPYC).", "optB86b-vdW relaxation in VASP (18 atoms): 460 s on 16 vCPUs (AMD EPYC).", "optB86b-vdW single point and bands in VASP (18 atoms): 307 s on 32 vCPUs (AMD EPYC).", "LDA relaxation in VASP, 2 runs (3 atoms): 29 to 36 s each on 8 vCPUs (AMD EPYC, Intel Xeon).", "LDA relaxation in VASP (18 atoms): 596 s on 16 vCPUs (Intel Xeon).", "LDA single point and bands in VASP (18 atoms): 175 s on 32 vCPUs (AMD EPYC).", "r²SCAN+rVV10 single points with spin in VASP (18 atoms): 1,774 s on 16 vCPUs (AMD EPYC).", "r²SCAN+rVV10 single points of the layers, together and alone, in VASP (18 atoms): 1,030 s on 16 vCPUs (AMD EPYC).", "HSE06-D3(BJ) single point in VASP (18 atoms): 2,206 s on 32 vCPUs (Intel Xeon)."]}